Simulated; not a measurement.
{"material": "5 layers of GaS, stacked as AbbA BccB AbbA BccB AbbA", "series": ["5 layers of GaS: the stacking changes", "GaS in alternating (ABA) stacking: the number of layers changes"], "method": "Plane-wave PAW DFT in VASP, with static nuclei and a dipole correction, for a free-standing stack. It's relaxed in r²SCAN+rVV10 at 480 eV and 12×12 k-points, and again in each of rev-vdW-DF2, optB86b-vdW and LDA, on that method's own lattice. The lattice is the lone layer's. HSE06-D3(BJ) gives single points on the r²SCAN+rVV10 structures, at 350 eV and 6×6 k-points. Levels are generalised Kohn–Sham ones, on the mesh and the lines of symmetry, or for HSE06 on its mesh and at the main method's edges and valleys. Spin–orbit coupling is left out unless it's named, and starts with spin were tried in r²SCAN+rVV10. Each layer's type of structure is assumed, and it may never have been made in that form. The stacking is chosen, and keeps its threefold symmetry. It needn't be the lowest. The FFT grids are set by hand, so that compared runs share them, and VASP warns wherever one is under its accurate size.", "definitions": "A stacking's letters are its planes' sites from the bottom, with capitals for the anions and a space between layers. Two layers are parallel if the sites run the same way from the first plane of each to its second. The binding energy is against the layers alone on the same lattice, per area of one interface, and a spacing is between the facing planes of atoms. The potential's step is the electrostatic potential in the vacuum above less that below, and so is positive where the dipole points up. An electron's vacuum level is that much higher below than above. The polarisation is the dipole per area, which is ε₀ times the step. The moved electrons are those that cross the middle of a gap as the layers are put together.", "known_errors": ["Against measurements, r²SCAN+rVV10's mean absolute error, as a share of their mean, is 16% for the steps of BN's and four dichalcogenides' parallel stacks of 2 to 6 layers (chiefly Wang et al., arXiv:2108.07659, and Cao et al., arXiv:2407.20303; 14 values, mostly too low; 18% in changes between like cases, with 13 of 16 the right way; mark met); 0.3% for hexagonal layers' lattice constants, against their bulk crystals' (11 values, mostly too high; 2.2% in changes between like cases, with 53 of 53 the right way; mark met); 1.6% for the distances between layers' middles, against their bulk crystals' (13 values, mostly too high; 3.4% in changes between like cases, with 67 of 67 the right way; mark met). The marks are our own, and were set beforehand.", "r²SCAN+rVV10's steps are 10% off measured ones in bilayers and 20% in thicker stacks, for BN and dichalcogenides. It puts MoS₂'s above those of WS₂, MoSe₂ and WSe₂, where the one study of all four puts it lowest.", "The LDA has no long-range dispersion. Its binding energies in an early sample of bilayers differ from r²SCAN+rVV10's by 34% (144 cases, mostly below, and 50% at worst).", "Band edges and gaps weren't checked against measurements. These methods' gaps, HSE06's included, are usually under a free layer's quasiparticle gap."], "layers": [{"layer": "GaS", "structure": "of GaSe's type", "r²SCAN+rVV10": {"own_lattice_constant_A": 3.576, "strain_percent": 0.0, "size_of_its_own_step_V": 0.0}}], "each_layer_against_the_one_below": ["parallel", "parallel", "parallel", "parallel"], "lattice_constant_A": {"r²SCAN+rVV10": 3.576, "rev-vdW-DF2": 3.6, "optB86b-vdW": 3.592, "LDA": 3.532}, "binding_energy_meV_per_A2": {"r²SCAN+rVV10": 15.6, "LDA": 8.46}, "spacings_from_the_bottom_A": {"r²SCAN+rVV10": [3.19, 3.179, 3.179, 3.19], "rev-vdW-DF2": [3.127, 3.13, 3.13, 3.127], "optB86b-vdW": [3.124, 3.121, 3.121, 3.124], "LDA": [3.024, 3.018, 3.018, 3.024]}, "potential's_step_mV": {"r²SCAN+rVV10": 0.0, "rev-vdW-DF2": 0.0, "optB86b-vdW": 0.0, "LDA": 0.0, "HSE06-D3(BJ)": 0.0}, "methods_agree_on_its_sign": "too small to tell", "polarisation_pC_per_m": {"r²SCAN+rVV10": 0.0, "rev-vdW-DF2": 0.0, "optB86b-vdW": 0.0, "LDA": 0.0, "HSE06-D3(BJ)": 0.0}, "rise_of_the_mean_potential_at_the_atoms_from_each_layer_to_the_next_mV": {"r²SCAN+rVV10": [-4.3, 11.6, -11.6, 4.3], "rev-vdW-DF2": [-9.6, 16.1, -16.1, 9.6], "rev-vdW-DF2 with spin–orbit coupling": [-9.6, 16.1, -16.1, 9.6], "optB86b-vdW": [-8.5, 15.7, -15.7, 8.5], "LDA": [-18.2, 24.6, -24.6, 18.2], "HSE06": [0.3, 7.5, -7.5, -0.3]}, "electrons_moved_up_across_each_gap_1e12_per_cm2": {"r²SCAN+rVV10": [0.49, -0.54, 0.54, -0.49]}, "gap_eV": {"r²SCAN+rVV10": 2.041, "rev-vdW-DF2": 1.682, "rev-vdW-DF2 with spin–orbit coupling": 1.681, "optB86b-vdW": 1.742, "LDA": 1.557, "HSE06": 2.519}, "valence_and_conduction_edges_against_the_vacuum_above_eV": {"r²SCAN+rVV10": [-5.914, -3.873], "rev-vdW-DF2": [-5.864, -4.182], "rev-vdW-DF2 with spin–orbit coupling": [-5.862, -4.181], "optB86b-vdW": [-5.836, -4.093], "LDA": [-5.74, -4.183], "HSE06": [-6.22, -3.7]}, "their_places": {"r²SCAN+rVV10": ["Γ, with 8%, 25%, 34%, 25% and 8% on the layers from the bottom", "M, with 2%, 26%, 45%, 26% and 2% on the layers from the bottom"], "rev-vdW-DF2 with spin–orbit coupling": ["0.07 of the way from Γ to K, with 8%, 25%, 33%, 25% and 8% on the layers from the bottom", "Γ, with 14%, 23%, 27%, 23% and 14% on the layers from the bottom"], "HSE06": ["Γ, with 8%, 25%, 34%, 25% and 8% on the layers from the bottom", "M, with 2%, 27%, 42%, 27% and 2% on the layers from the bottom"]}, "r²SCAN+rVV10_structure": {"cell_A": [[3.0972, -1.7882, 0.0], [3.0972, 1.7882, 0.0], [0.0, 0.0, 50.0]], "fractional_positions": {"S": "0.0000 0.0000 0.1432; 0.0000 0.0000 0.2350; 0.3333 0.3333 0.2988; 0.3333 0.3333 0.3905; 0.0000 0.0000 0.4541; 0.0000 0.0000 0.5459; 0.3333 0.3333 0.6095; 0.3333 0.3333 0.7012; 0.0000 0.0000 0.7650; 0.0000 0.0000 0.8568", "Ga": "0.3333 0.3333 0.1647; 0.3333 0.3333 0.2135; 0.6667 0.6667 0.3203; 0.6667 0.6667 0.3690; 0.3333 0.3333 0.4756; 0.3333 0.3333 0.5244; 0.6667 0.6667 0.6310; 0.6667 0.6667 0.6797; 0.3333 0.3333 0.7865; 0.3333 0.3333 0.8353"}}, "run_times": ["r²SCAN+rVV10 relaxation in VASP, 2 runs (4 atoms): 421 to 464 s each on 8 vCPUs (AMD EPYC).", "r²SCAN+rVV10 relaxation in VASP (20 atoms): 2,614 s on 32 vCPUs (AMD EPYC).", "r²SCAN+rVV10 relaxation in VASP (4 atoms): 280 s on 16 vCPUs (AMD EPYC).", "r²SCAN+rVV10 single point and bands in VASP (20 atoms): 1,956 s on 32 vCPUs (AMD EPYC).", "rev-vdW-DF2 relaxation in VASP, 2 runs (4 atoms): 166 to 238 s each on 8 vCPUs (Intel Xeon).", "rev-vdW-DF2 relaxation in VASP, 2 runs (20 atoms): 1,981 to 2,458 s each on 16 vCPUs (AMD EPYC).", "rev-vdW-DF2 single point and bands in VASP (20 atoms): 638 s on 32 vCPUs (Intel Xeon).", "rev-vdW-DF2 single point and bands with spin–orbit coupling in VASP (20 atoms): 3,321 s on 32 vCPUs (AMD EPYC).", "optB86b-vdW relaxation in VASP, 2 runs (4 atoms): 113 to 241 s each on 8 vCPUs (AMD EPYC).", "optB86b-vdW relaxation in VASP, 2 runs (20 atoms): 836 to 2,484 s each on 16 vCPUs (AMD EPYC).", "optB86b-vdW single point and bands in VASP (20 atoms): 1,094 s on 32 vCPUs (Intel Xeon).", "LDA relaxation in VASP, 2 runs (4 atoms): 93 to 111 s each on 8 vCPUs (AMD EPYC, Intel Xeon).", "LDA relaxation in VASP (20 atoms): 784 s on 16 vCPUs (AMD EPYC).", "LDA single point and bands in VASP (20 atoms): 573 s on 32 vCPUs (AMD EPYC).", "r²SCAN+rVV10 single points with spin in VASP (20 atoms): 2,727 s on 32 vCPUs (AMD EPYC).", "r²SCAN+rVV10 single points of the layers, together and alone, in VASP (20 atoms): 1,681 s on 32 vCPUs (Intel Xeon).", "HSE06-D3(BJ) single point in VASP (20 atoms): 3,658 s on 32 vCPUs (AMD EPYC)."]}